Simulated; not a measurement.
{"formula": "LaRhSi2", "space_group": "Pnma", "property": "relaxed structure and formation energy", "method": {"name": "r²SCAN", "program": "dft", "known_error": "On alloys and other crystals with few anions or none in our tests, it missed measured formation enthalpies by 0.05 eV per atom and volumes by 1.5% on average. Its competing phases and elements may have used any of our builds. Put on one zero, their energies agreed within 0.13 meV per atom in nine of ten, but about one magnetic run in fifty ended in another state."}, "notes": ["A learned potential took the relaxation's first steps, and DFT finished it. No distortion of lower symmetry was looked for, except any that an order of spins or orbitals brings, so the crystal may be unstable against one.", "The hull is built from a list of measured and predicted phases of these elements, in the same method. Most of those were relaxed by a learned potential and then loosely by DFT, which in a few left the potential's cell as it was.", "In our tests the cohesive energies of 22 transition metals missed by 0.4 eV per atom on average, and a compound carries its elements' errors in proportion.", "The states at the Fermi level are averaged over about 0.1 eV.", "A label such as Si1 counts that element's sites, in the structure's order.", "The formation energy is relative to double hcp La, fcc Rh and diamond Si."], "structure": {"cell": {"a": 7.183, "b": 4.115, "c": 10.34}, "sites": [["La", "4c", 0.1458, 0.25, 0.1268], ["Rh", "4c", 0.4987, 0.25, 0.8841], ["Si", "4c", 0.1652, 0.25, 0.8212], ["Si", "4c", 0.1809, 0.25, 0.4235]], "relaxed_in": "r²SCAN", "before_relaxation": {"source": "a calculated one from the Alexandria database", "space_group": "Pnma", "cell": {"a": 7.202, "b": 4.114, "c": 10.336}, "sites": [["La", "4c", 0.1459, 0.25, 0.1281], ["Rh", "4c", 0.4969, 0.25, 0.8848], ["Si", "4c", 0.1624, 0.25, 0.8214], ["Si", "4c", 0.1884, 0.25, 0.4247]]}}, "values": {"formation_energy_eV_per_atom": -0.966, "energy_above_hull_meV_per_atom": 28, "cohesive_energy_eV_per_atom": 5.64, "band_gap_eV": 0.0, "states_at_fermi_level_per_eV_per_atom": 0.44, "unenhanced_sommerfeld_coefficient_mJ_per_K2_per_mol_of_atoms": 1.04, "density_g_per_cm3": 6.48, "volume_Å3_per_atom": 19.1, "magnetic_order": "none", "dimensions_of_bonding": 3, "is_polar": false, "nearest_neighbours_Å": {"Rh–Si": 2.38, "La–Si": 3.08}, "neighbours": {"La": "9 Si at 3.08 to 3.38 Å, 5 Rh (2 at 3.28, 2 at 3.52 and 1 at 3.57 Å) and 2 La at 3.94 Å [1 more Si at 3.88 Å]", "Rh": "5 Si at 2.38 to 2.48 Å, 2 Rh at 3.16 Å and 5 La (2 at 3.28, 2 at 3.52 and 1 at 3.57 Å)", "Si1": "2 Rh at 2.44 and 2.48 Å, 2 Si at 2.56 Å and 5 La (2 at 3.08, 1 at 3.16 and 2 at 3.18 Å)", "Si2": "3 Rh (1 at 2.38 and 2 at 2.46 Å), 2 Si at 2.56 Å and 4 La (1 at 3.08, 2 at 3.19 and 1 at 3.38 Å) [1 more La at 3.88 Å]"}, "lowest_mixture_of_other_formulas": [{"formula": "La2Rh3Si5", "space_group": "Ibam", "share_of_atoms": 0.625, "formation_energy_eV_per_atom": -0.997, "structure_is_from": "the Materials Project"}, {"formula": "La2RhSi3", "space_group": "P6/mmm", "share_of_atoms": 0.375, "formation_energy_eV_per_atom": -0.989, "structure_is_from": "the Materials Project"}], "energy_above_that_mixture_meV_per_atom": 28}, "measured": ["Measured on LaRhSi2 (oC16 (CeNiSi2 type), Cmcm): band gap 0 eV (a metal, no gap)."], "notes_on_the_results": {"notes": ["Another structure of this formula, one built by analogy with a form of PrRhSi₂, in space group Cmcm, lies 23 meV per atom below the crystal. That structure has a formation energy of −0.989 eV per atom and 19.3 Å³ per atom, and is listed with 8 atoms in its primitive cell. On its own mesh of k-points, that structure's gap is zero in r²SCAN.", "No lower state came from starting with parallel or opposed spins."]}, "run_times": {"relaxation_and_ground_state": ["The learned potential PET-MAD, first guess at the structure, which DFT may not use (16 atoms): 14 s on 4 vCPUs (AMD EPYC).", "r²SCAN single point, 3 runs (16 atoms): from 14 s (120 k-points, light settings) to 28 s (36 k-points, spin-polarised) on 4 vCPUs (Intel Xeon), summing to 61 s.", "r²SCAN single point, 9 runs: from 6 s (16 atoms, 120 k-points, spin-polarised, light settings) to 27 s (32 atoms, 72 k-points, spin-polarised, light settings) on 16 vCPUs, summing to 2.0 min.", "r²SCAN relaxation (16 atoms, 120 k-points, 6 steps): 11 s on 16 vCPUs (AMD EPYC).", "r²SCAN single point with band energies (16 atoms, 168 k-points, bands at 150 k-points): 17 s on 16 vCPUs (Intel Xeon).", "Together these used 45 vCPU-minutes."]}}